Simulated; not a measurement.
{"formula": "Sr2ZnSi2O7", "space_group": "P-42_1m", "property": "point defect", "of": {"defect": "interstitial H"}, "method": {"name": "r²SCAN supercell at one k-point, searched from several starting structures in PBEsol, corrected for its size, and set against HSE06's band edges", "program": "VASP 6.6.1, with our DFT code for the band edges and the permittivity, and pydefect 0.10.1 for the correction", "known_error": "Hydrogen's levels were 0.07 eV from measured ones on average in eight semiconductors, though in wide gaps it came out deep where a shallow state is also seen; formation energies were 0.5 eV off for Schottky and Frenkel pairs, nearly all in halides, and a like calculation of neutral oxygen vacancies was 0.8 eV off."}, "notes": ["Charges from +1 to −1 were calculated, in a supercell of 48 atoms whose images lie 9.5 Å apart. There, at one mean-value k-point, away from Γ, VASP relaxed twelve defect structures with PBEsol, and then, with r²SCAN, the best at each charge that the defect held. A relaxation stops, often at its first step in the second functional, once it is predicted to gain under 4 meV more in the first or 8 meV in the second, and that gain is counted. One that runs out of steps may have up to 50 meV left. The size correction (after Kumagai and Oba) uses a static permittivity of 6.9 to 8.8 by axis.", "Only its likeliest places were calculated, so a lower one may have been missed. Only the nearest neighbours are listed, so longer bonds may be left out. HSE06 often makes so wide a gap too narrow, by a few tenths of an eV or, in the widest, by over 2 eV, so levels may lie further from one edge or both than is given, and one just inside the true gap may be missed. The edges' error also passes into the formation energies of charged states, and of those with a shallow or localised carrier.", "The remaining notes are on the crystal's structure and ground state.", "The gap in r²SCAN is typically 20 to 30% too narrow, by our tests."], "values": {"host_band_gap_eV": 5.81, "stable_charges": [1, -1], "transition_levels": [{"charges": "+1/-1", "above_valence_band_eV": 3.8, "below_conduction_band_eV": 2.02}], "formation_energy_with_fermi_level_at_valence_band_top_eV": {"+1": -1.65, "-1": 5.95}, "formation_energy_with_fermi_level_in_mid_gap_eV": 1.26, "growth_for_these_energies": {"favours_the_defect": "most", "chemical_potentials_from_elements_at_0_K_eV": {"H": -0.71}, "in_equilibrium_with": ["H₂ gas at 1000 K and 1 bar"]}}, "structure": {"cell": {"a": 8.002, "c": 5.169}, "sites": [["Sr", "4e", 0.1655, 0.6655, 0.4931], ["Zn", "2a", 0, 0, 0], ["Si", "4e", 0.3613, 0.8613, 0.0529], ["O", "2c", 0, 0.5, 0.8393], ["O", "4e", 0.3603, 0.8603, 0.7432], ["O", "8f", 0.0799, 0.1903, 0.8012]], "relaxed_in": "r²SCAN", "starting_structure": "a calculated one from the Materials Project"}, "ground_state": {"method": "r²SCAN", "program": "our DFT code", "energy_above_hull_meV_per_atom": 0, "magnetic_order": "none"}, "notes_on_the_results": {"notes": ["Aligned by the mean electrostatic potential, HSE06's valence-band top lies 0.91 eV below r²SCAN's, and its conduction-band bottom 0.31 eV above r²SCAN's, whose gap is 4.59 eV with the supercell's settings. Unless it is said below, a deep level stays put while those edges move, so its depth changes by that edge's shift.", "The level (+1/−1) takes more than one electron at once (negative U), and there the charge 0 lies 1.07 eV higher.", "At a charge of +1, it has 1 O at 0.98 Å. At a charge of −1, it has 1 Si at 1.62 Å and 1 Sr at 2.44 Å.", "With the Fermi level at the valence-band top, the formation energy is 3.21 eV at a charge of 0. By these runs that charge is never stable.", "H₂ is taken as no richer than at 1000 K and 1 bar, and all else is at 0 K. Steam and hydrogen's other gaseous compounds are counted only as solids at 0 K, so in a crystal that hydrogen reduces easily the true formation energy is higher. With the Fermi level less than 1.65 eV above the valence-band top its energy is below zero, so it would form until it had pushed the Fermi level back."]}, "run_times": {"this_property": ["Our DFT code, r²SCAN single point (24 atoms, 24 k-points): 7 s on 4 vCPUs (AMD EPYC 9R45).", "Our DFT code, HSE06 single point (24 atoms, 16 k-points): 37 s on 16 vCPUs (Intel Xeon).", "Our DFT code, r²SCAN single point with band energies (24 atoms, 54 k-points, bands at 4 k-points): 20 s on 4 vCPUs (Intel Xeon).", "Our DFT code, r²SCAN DFPT Γ-point phonons, permittivity and Born charges with their ground state (24 atoms, 24 k-points, further k-points of its own for the field's response): 2.5 min on 4 vCPUs (Intel Xeon 6975P-C).", "pydefect, finite-size charge corrections, 12 runs: 2 to 3 s each on 4 vCPUs (AMD EPYC), summing to 25 s.", "Its runs, timed or not, include those on the perfect crystal, and any on an element, but not those behind its hull of competing phases."]}}